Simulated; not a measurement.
{"formula": "Bi3Sb2", "space_group": "Cm", "property": "relaxed structure and formation energy", "method": {"name": "r²SCAN+rVV10", "program": "dft"}, "notes": ["A learned potential took the relaxation's first steps, and DFT finished it. No distortion of lower symmetry was looked for, except any that an order of spins or orbitals brings, so the crystal may be unstable against one.", "The values with spin–orbit coupling rest on a further run, with no atom moved. All the others leave it out. In our tests on four compounds of Pb, formation energies lay 0.12 eV per atom below measured enthalpies on average without the coupling, and 0.03 below with it.", "The hull is built from a list of measured and predicted phases of these elements, in the same method. Most of those were relaxed by a learned potential and then loosely by DFT, which in a few left the potential's cell as it was.", "Without spin–orbit coupling, which lowers free atoms of Tl, Pb, Bi and Po, the cohesive energy is too high.", "A label such as Bi1 counts that element's sites, in the structure's order.", "The formation energy is relative to rhombohedral Bi and rhombohedral Sb."], "caution": "Some of these results are doubtful; see the notes after them.", "structure": {"cell": {"a": 7.698, "b": 22.258, "c": 4.692, "beta": 123.08}, "sites": [["Bi", "2a", 0, 0, 0], ["Bi", "2a", 0.4739, 0, 0.4061], ["Bi", "4b", 0.0038, 0.1992, -0.0019], ["Bi", "4b", 0.004, 0.3973, -0.0033], ["Sb", "4b", 0.4679, 0.3999, 0.3966], ["Sb", "4b", 0.4686, 0.2012, 0.396]], "relaxed_in": "r²SCAN+rVV10", "before_relaxation": {"source": "a guess, made by putting other elements into another crystal's structure, and relaxing or resizing it with learned potentials", "space_group": "Cm", "cell": {"a": 7.684, "b": 22.207, "c": 4.816, "beta": 122.15}, "sites": [["Bi", "2a", 0, 0, 0], ["Bi", "2a", 0.4736, 0, 0.3963], ["Bi", "4b", 0.007, 0.1998, 0.0042], ["Bi", "4b", 0.0071, 0.3974, 0.0005], ["Sb", "4b", 0.4657, 0.3998, 0.3829], ["Sb", "4b", 0.4675, 0.2007, 0.3869]]}}, "values": {"formation_energy_eV_per_atom": -0.005, "energy_above_hull_meV_per_atom": null, "cohesive_energy_eV_per_atom": 2.65, "band_gap_eV": 0.0, "states_at_fermi_level_per_eV_per_atom": null, "unenhanced_sommerfeld_coefficient_mJ_per_K2_per_mol_of_atoms": null, "density_g_per_cm3": 8.58, "volume_Å3_per_atom": 33.68, "magnetic_order": "none", "formation_energy_with_spin_orbit_eV_per_atom": 0.019, "band_gap_with_spin_orbit_eV": 0.0, "states_at_fermi_level_with_spin_orbit_per_eV_per_atom": null, "dimensions_of_bonding": 3, "is_polar": true, "nearest_neighbours_Å": {"Bi–Sb": 2.99, "Bi–Bi": 3.06}, "neighbours": {"Bi1": "4 Sb (2 at 3.00 and 2 at 3.50 Å) and 2 Bi at 3.06 and 3.44 Å", "Bi2": "6 Bi at 3.06 to 3.50 Å [octahedron, uneven bonds, angles 80 to 96°]", "Bi3": "6 Sb (3 at 3.00 and 3 at 3.47 to 3.50 Å) [octahedron, uneven bonds, angles 79 to 96°]", "Bi4": "4 Sb (2 at 2.99, 1 at 3.46 and 1 at 3.50 Å) and 2 Bi at 3.07 and 3.50 Å", "Sb1": "6 Bi (3 at 2.99 to 3.00 and 3 at 3.47 to 3.50 Å) [octahedron, uneven bonds, angles 78 to 96°]", "Sb2": "6 Bi (3 at 2.99 to 3.00 and 3 at 3.46 to 3.50 Å) [octahedron, uneven bonds, angles 78 to 96°]"}, "lowest_mixture_of_other_formulas": null, "energy_above_that_mixture_meV_per_atom": null}, "notes_on_the_results": {"notes": ["The relaxed crystal is itself among the listed phases, one built by analogy with a form of Sc₅BiSb₄.", "No moments survive from a start with parallel spins.", "It has no gap, as the valence and conduction bands overlap, by at least 0.06 eV.", "With spin–orbit coupling it has no gap, as the valence and conduction bands overlap by at least 0.08 eV. Without it there is none, as they overlap by at least 0.06 eV. The two overlaps come from different k-points, so a change in them needn't all be the coupling's.", "Its bands, in r²SCAN+rVV10, touch or overlap only slightly, and that functional can close a real gap.", "No value is given for the states at the Fermi level or the Sommerfeld coefficient, since the k-mesh may be too coarse for them."], "on_the_method": {"known_error": "On compounds with a large volume per atom in our tests, it missed measured formation enthalpies by 0.06 eV per atom and volumes by 1.7% on average. Its competing phases and elements may have used any of our builds. Put on one zero, their energies agreed within 0.13 meV per atom in nine of ten, but about one magnetic run in fifty ended in another state."}}, "run_times": {"relaxation_and_ground_state": ["The learned potential PET-MAD, first guess at the structure, which DFT may not use (10 atoms): 15 s on 4 vCPUs (Intel Xeon).", "r²SCAN+rVV10 single point, 3 runs (10 atoms): from 11 s (40 k-points, light settings) to 24 s (25 k-points, spin-polarised) on 4 vCPUs (AMD EPYC), summing to 58 s.", "r²SCAN+rVV10 single point (10 atoms, 120 k-points): 10 s on 16 vCPUs (AMD EPYC).", "r²SCAN+rVV10 relaxation, 2 runs (10 atoms): 22 s (56 k-points, 10 steps) and 26 s (120 k-points, 7 steps) on 16 vCPUs (AMD EPYC).", "r²SCAN+rVV10 single point with band energies, 3 runs (10 atoms, 80 k-points): from 18 s (bands at 78 k-points) to 23 s (bands at 126 k-points) on 16 vCPUs (AMD EPYC), summing to 60 s.", "r²SCAN+rVV10 single point with density of states (10 atoms, 60 k-points, 480-point k-mesh for the density of states): 34 s on 16 vCPUs (AMD EPYC).", "r²SCAN+rVV10+SOC single point with density of states (10 atoms, 60 k-points, 480-point k-mesh for the density of states): 4.6 min on 16 vCPUs (AMD EPYC).", "r²SCAN+rVV10+SOC single point with band energies (10 atoms, 60 k-points, bands at 14 k-points): 25 s on 16 vCPUs (AMD EPYC).", "Together these used 2.1 vCPU-hours."]}}